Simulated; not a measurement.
{"formula": "TbCrO4", "space_group": "I4_1/a", "property": "Bader charges", "method": {"name": "r²SCAN+U (U = 1 eV on Cr), with Bader's analysis of the density", "program": "our DFT code", "known_error": "In our tests on ten compounds of lanthanides with 4f in the core, our DFT code's charge on the lanthanide was 0.03 to 0.08 e higher than VASP's, and no other element's differed by more."}, "notes": ["A Bader charge is not an oxidation state: in a salt it's usually smaller, and in an alloy it also counts how the atoms share the space.", "Our own script averages the atoms' charges, and gives any maximum of the density on a bond between two like atoms of a non-metal or metalloid to those atoms.", "The remaining notes are on the crystal's structure and ground state.", "A real form can lie above another if it is made at high pressure or temperature. DFT can also misrank two forms, as r²SCAN puts rutile above anatase, and hcp Co above bcc.", "Tb is calculated as trivalent, with its 4f electrons held in the core, so their moment and levels are left out. Its PAW file is pslibrary's, regenerated with an added f projector that was set by agreement with VASP.", "Tb's filled 4f level can really lie above the anions' bands, and narrow the gap greatly.", "r²SCAN+U can choose the wrong magnetic order, or give one to a crystal that really has none."], "caution": "The crystal's structure or ground state is in some doubt; see the notes after the results.", "structure": {"origin_choice": 2, "cell": {"a": 5.014, "c": 11.286}, "sites": [["Tb", "4a", 0, 0.25, 0.125], ["Cr", "4b", 0, 0.25, 0.625], ["O", "16f", 0.1412, 0.0065, 0.2977]], "relaxed_in": "r²SCAN+U (U = 1 eV on Cr)", "starting_structure": "a calculated one from the Materials Project"}, "values": {"mean_charges_e": {"Tb": 2.28, "Cr": 2.15, "O": -1.11}, "mean_basin_volumes_Å3": {"Tb": 13.2, "Cr": 7.1, "O": 12.7}}, "ground_state": {"method": "r²SCAN+U", "program": "our DFT code", "energy_above_hull_meV_per_atom": 10, "magnetic_order_without_4f_moments": "antiferromagnetic", "kind_of_order_is_decided_in_this_method": false}, "notes_on_the_results": {"notes": ["The remaining notes are on the crystal's structure and ground state.", "The crystal lies 10 meV per atom above another structure of this formula, a measured one (COD 1008092) in space group I4_1/amd.", "The magnetic order is undecided, since the lowest states are too close to rank with confidence.", "The gap depends on the order: in r²SCAN+U and on the same k-points, another state, with a net moment of 1.0 μB per formula unit, has a gap that is 0.23 eV narrower.", "In our tests on oxides of tetravalent or pentavalent Cr, so narrow a gap in r²SCAN with a U was typically a quarter of HSE06's. So it may be several times too narrow, though the only one that we could set against measurement was too wide."]}, "run_times": {"this_property": ["Our DFT code, r²SCAN+U single point with Bader charges (12 atoms, 256 k-points, spin-polarised): 80 s on 4 vCPUs (AMD EPYC)."]}}